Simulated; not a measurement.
{"material": "amorphous Ge₁₃Se₆₅Te₂₂", "nominal_atomic_percent": {"Ge": 13.0, "Se": 65.0, "Te": 22.0}, "how_its_cells_were_made": "A learned potential (a NEP) cooled 6 melts of about 100 atoms (starting temperature 1200 K) at 0.7 K/ps, under 0.3 GPa, and another, PET-MAD, annealed them. VASP, in r²SCAN+rVV10 without spin, then relaxed each glass's atoms and volume at 0 K. The melts were cooled under a load, which was chosen to bring six trial glasses near their measured densities. So fast a quench leaves more disorder than a real glass has, and the composition may really crystallise or unmix.", "cell": "Number 3 of 6. One cell's values scatter about the glass's.", "atoms_in_the_cell": {"Ge": 13, "Se": 65, "Te": 22}, "structure": {"method": "A learned potential's quench, last relaxed in r²SCAN+rVV10 by our DFT code.", "cubic_cell_side_angstrom": 14.833, "positions_angstrom": {"Ge": [[11.0, 3.13, 7.99], [3.42, 14.65, 6.63], [6.07, 5.8, 10.66], [9.47, 11.84, 13.72], [13.87, 5.76, 11.75], [6.02, 13.27, 5.68], [8.45, 14.74, 11.41], [13.03, 13.96, 1.72], [4.63, 8.29, 8.51], [10.06, 3.09, 4.93], [13.2, 12.16, 8.55], [7.87, 3.44, 12.47], [14.49, 4.25, 14.45]], "Se": [[0.94, 5.83, 13.22], [12.52, 4.26, 13.04], [12.23, 3.09, 5.94], [6.62, 7.05, 8.72], [14.17, 9.16, 4.3], [2.55, 5.58, 1.48], [3.68, 3.96, 4.69], [10.1, 13.1, 11.8], [5.65, 0.72, 6.4], [2.3, 9.01, 12.65], [10.68, 8.73, 5.18], [8.79, 3.15, 6.99], [4.59, 10.35, 9.73], [14.12, 13.26, 10.48], [3.72, 12.66, 5.4], [9.47, 1.73, 12.64], [14.72, 1.24, 8.77], [3.03, 14.21, 8.99], [6.17, 14.3, 11.7], [0.11, 11.26, 7.25], [11.81, 8.3, 9.48], [11.03, 10.08, 13.74], [3.19, 3.54, 2.43], [7.29, 13.19, 3.71], [10.81, 5.26, 9.09], [10.0, 10.9, 4.68], [4.38, 4.13, 13.55], [4.41, 8.74, 2.14], [9.88, 7.2, 0.9], [9.73, 5.09, 3.69], [12.85, 7.86, 11.78], [6.91, 11.79, 7.28], [4.3, 8.9, 6.22], [6.0, 14.77, 9.27], [1.7, 11.3, 12.52], [12.36, 0.33, 3.66], [0.67, 2.13, 14.54], [13.79, 5.16, 1.66], [9.14, 1.15, 3.87], [11.47, 1.38, 9.42], [1.32, 6.54, 6.03], [7.08, 6.86, 12.6], [6.82, 7.45, 3.54], [1.41, 2.08, 12.3], [2.22, 1.54, 9.26], [11.72, 8.21, 2.13], [0.51, 14.2, 2.32], [9.42, 13.06, 0.95], [10.03, 8.59, 7.46], [11.91, 13.58, 7.19], [6.28, 2.88, 14.17], [6.94, 3.62, 10.31], [0.13, 6.99, 4.03], [11.65, 10.68, 9.76], [7.49, 10.63, 13.57], [12.65, 2.47, 2.55], [1.59, 0.84, 5.58], [3.72, 5.59, 10.98], [12.45, 0.1, 14.47], [14.28, 4.49, 9.76], [8.43, 0.38, 9.11], [9.01, 5.48, 12.86], [12.27, 11.76, 1.96], [1.71, 13.37, 0.46], [2.86, 6.78, 9.06]], "Te": [[5.53, 12.31, 0.09], [4.62, 6.31, 0.13], [8.28, 4.21, 1.73], [6.98, 2.42, 3.38], [4.75, 9.45, 12.08], [13.61, 7.57, 0.63], [5.83, 11.19, 2.83], [12.15, 12.27, 4.96], [1.03, 9.28, 8.62], [2.18, 9.79, 1.42], [7.91, 8.65, 1.63], [7.41, 14.37, 0.09], [11.01, 2.02, 0.67], [14.17, 10.87, 11.48], [1.52, 3.43, 5.91], [9.42, 6.03, 7.06], [1.38, 10.64, 3.9], [13.26, 11.17, 14.29], [3.88, 14.59, 0.97], [14.28, 7.23, 7.7], [13.86, 2.21, 11.03], [6.67, 9.69, 5.66]]}}, "density": {"method": "The volume that VASP's r²SCAN+rVV10 gave after the learned potential's quench.", "known_error": "It was about 4% under the measured density in 32 chalcogenide glasses and films.", "g_per_cm3": 4.52}, "thermal_conductivity": {"method": "Calculated by the harmonic theory of Allen and Feldman, in r²SCAN+rVV10 without spin, by our plane-wave PAW DFT code. That relaxed the cell's atoms again at its volume, to 0.003 eV/Å, and found its force constants by perturbation theory, at 300 eV and Γ. They were interpolated to 4×4×4 wavevectors. The long-ranged forces of the Born charges are left out in this cell, where the filled and empty levels at that k-point, which may be a defect's, lie within 0.5 eV, and the levels there are smeared by 0.05 eV. A mode's diffusivity sums its couplings to the others by the heat flux, and we gave that sum's delta function a Gaussian's standard deviation of 0.34 meV, which is four spacings of the lower half of the modes. The modes have Bose–Einstein statistics, and the structure is frozen at every temperature. Anharmonicity, the long free paths of sound waves, any electrons' heat and a film's interfaces are left out.", "known_error": "It usually reads low, and it failed its check on changes. For about 35 chalcogenide glasses and films at room temperature, it gave a median of about 0.75 of the measured value, and 0.6 to 1.15 for eight in ten. Most bulk selenides read about 0.7, as did Ge₂Sb₂Te₅, the best-measured film, while one laboratory's films and two Te-rich glasses mostly read high. It followed the changes among bulk Ge–Ga–Se glasses, but among like tellurides it did worse than assuming none. Other temperatures are unchecked, and many such glasses soften or crystallise below 600 K.", "at_300_k_w_per_m_k": 0.12, "along_x_y_and_z_at_300_k_w_per_m_k": [0.1, 0.117, 0.144], "by_temperature_w_per_m_k": {"100 K": 0.113, "150 K": 0.117, "200 K": 0.119, "250 K": 0.12, "300 K": 0.12, "400 K": 0.121, "500 K": 0.121, "600 K": 0.121}}, "run_times": ["r²SCAN+rVV10 relaxation, perturbation theory and Allen–Feldman sums in our DFT code (100 atoms): 3,331 s on 16 vCPUs (AMD EPYC)."]}